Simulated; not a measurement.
{"formula": "Eu2Pt3Sn5", "space_group": "Cmc2_1", "property": "relaxed structure and formation energy", "method": {"name": "r²SCAN", "program": "our DFT code", "known_error": "On alloys and other crystals with few anions or none in our tests, it missed measured formation enthalpies by 0.05 eV per atom and volumes by 1.5% on average. Its competing phases and elements may have used any of our builds. Put on one zero, their energies agreed within 0.13 meV per atom in nine of ten, but about one magnetic run in fifty ended in another state."}, "notes": ["A learned potential took the relaxation's first steps, and DFT finished it. No distortion of lower symmetry was looked for, except any that an order of spins or orbitals brings, so the crystal may be unstable against one.", "The values with spin–orbit coupling rest on a further run, with no atom moved and the spins started along c. All the others leave it out. In our tests on six compounds, our DFT code and VASP differed by 0.01 eV per atom on average in the coupling's effect on the formation energy.", "The hull is built from a list of measured and predicted phases of these elements, in the same method. Most of those were relaxed by a learned potential and then loosely by DFT, which in a few left the potential's cell as it was.", "In our tests the cohesive energies of 22 transition metals missed by 0.4 eV per atom on average, and a compound carries its elements' errors in proportion.", "The states at the Fermi level are averaged over about 0.1 eV.", "A label such as Eu1 counts that element's sites, in the structure's order.", "So a metal's formation energy can be about 0.1 eV too high for each Sn atom, as our fit to measured intermetallics also finds, with a wide scatter. That changes its energy above the hull only where elemental Sn is a competing phase.", "r²SCAN can choose the wrong magnetic order in a metal."], "caution": "Some of these results are doubtful; see the notes after them.", "structure": {"cell": {"a": 4.54, "b": 26.808, "c": 7.414}, "sites": [["Eu", "4a", 0, 0.0226, 0], ["Eu", "4a", 0, 0.3264, 0.019], ["Pt", "4a", 0, 0.1067, 0.7415], ["Pt", "4a", 0, 0.2786, 0.527], ["Pt", "4a", 0, 0.4484, 0.7848], ["Sn", "4a", 0, 0.0972, 0.3736], ["Sn", "4a", 0, 0.2051, 0.8146], ["Sn", "4a", 0, 0.2095, 0.2374], ["Sn", "4a", 0, 0.381, 0.4914], ["Sn", "4a", 0, 0.4516, 0.1637]], "relaxed_in": "r²SCAN", "before_relaxation": {"source": "a calculated one from the Open Quantum Materials Database", "space_group": "Cmc2_1", "cell": {"a": 4.554, "b": 26.775, "c": 7.39}, "sites": [["Eu", "4a", 0, 0.0224, 0], ["Eu", "4a", 0, 0.3264, 0.0229], ["Pt", "4a", 0, 0.1065, 0.7426], ["Pt", "4a", 0, 0.2776, 0.5278], ["Pt", "4a", 0, 0.4488, 0.7843], ["Sn", "4a", 0, 0.0977, 0.3726], ["Sn", "4a", 0, 0.2055, 0.8141], ["Sn", "4a", 0, 0.2082, 0.2397], ["Sn", "4a", 0, 0.3806, 0.4931], ["Sn", "4a", 0, 0.452, 0.1644]]}}, "values": {"formation_energy_eV_per_atom": -0.808, "energy_above_hull_meV_per_atom": 0, "cohesive_energy_eV_per_atom": 4.58, "band_gap_eV": 0.0, "states_at_fermi_level_per_eV_per_atom": 0.48, "unenhanced_sommerfeld_coefficient_mJ_per_K2_per_mol_of_atoms": 1.13, "density_g_per_cm3": 10.91, "volume_Å3_per_atom": 22.56, "magnetic_order": "antiferromagnetic", "kind_of_order_is_decided_in_this_method": false, "net_moment_μB_per_formula_unit": 0.0, "formation_energy_with_spin_orbit_eV_per_atom": -0.794, "band_gap_with_spin_orbit_eV": 0.0, "states_at_fermi_level_with_spin_orbit_per_eV_per_atom": 0.7, "dimensions_of_bonding": 3, "is_polar": true, "nearest_neighbours_Å": {"Pt–Sn": 2.66, "Eu–Pt": 2.96, "Eu–Sn": 3.2}, "neighbours": {"Eu1": "5 Pt (1 at 2.96, 2 at 3.20 and 2 at 3.41 Å) and 8 Sn at 3.20 to 3.44 Å", "Eu2": "10 Sn at 3.23 to 3.79 Å and 5 Pt (2 at 3.33, 2 at 3.62 and 1 at 3.70 Å) [1 more Sn at 4.18 Å]", "Pt1": "6 Sn at 2.69 to 2.95 Å and 3 Eu (1 at 2.96 and 2 at 3.33 Å)", "Pt2": "7 Sn at 2.76 to 2.90 Å and 2 Eu at 3.62 Å", "Pt3": "5 Sn at 2.66 to 2.83 Å and 5 Eu (2 at 3.20, 2 at 3.41 and 1 at 3.70 Å)", "Sn1": "3 Pt (2 at 2.66 and 1 at 2.74 Å), 3 Sn (1 at 3.18 and 2 at 3.39 Å) and 4 Eu (2 at 3.24, 1 at 3.35 and 1 at 3.42 Å)", "Sn2": "4 Pt (1 at 2.69, 2 at 2.80 and 1 at 2.90 Å), 5 Sn (1 at 3.14, 2 at 3.27 and 2 at 3.49 Å) and 3 Eu (2 at 3.27 and 1 at 3.59 Å)", "Sn3": "3 Pt (2 at 2.77 and 1 at 2.84 Å), 4 Sn (1 at 3.14, 1 at 3.18 and 2 at 3.27 Å) and 3 Eu (2 at 3.23 and 1 at 3.53 Å)", "Sn4": "4 Pt (1 at 2.76, 1 at 2.83 and 2 at 2.95 Å), 1 Sn at 3.08 Å and 3 Eu (2 at 3.44 and 1 at 3.79 Å) [6 more Sn at 3.49 to 3.79 Å]", "Sn5": "4 Pt (1 at 2.81 and 3 at 2.82 Å), 3 Sn (1 at 3.08 and 2 at 3.39 Å) and 5 Eu (2 at 3.20, 2 at 3.44 and 1 at 3.52 Å)"}, "shortest_distances_of_other_pairs_Å": {"Eu–Eu": 3.9}, "lowest_mixture_of_other_formulas": [{"formula": "EuPtSn2", "space_group": "Cmcm", "share_of_atoms": 0.667, "formation_energy_eV_per_atom": -0.817, "structure_is_by_analogy": true}, {"formula": "Pt2Sn3", "space_group": "P6_3/mmc", "share_of_atoms": 0.167, "formation_energy_eV_per_atom": -0.511, "structure_is_from": "the Materials Project"}, {"formula": "EuPt2Sn2", "space_group": "P2_1/m", "share_of_atoms": 0.167, "formation_energy_eV_per_atom": -0.878, "structure_is_by_analogy": true}], "energy_above_that_mixture_meV_per_atom": -31}, "notes_on_the_results": {"notes": ["The formation energy is relative to distorted bcc Eu (antiferromagnetic in r²SCAN), fcc Pt and grey Sn.", "Another structure of this formula, one built by analogy with a form of Ca₂Pt₃Sn₅, in space group Pnma, is level with the crystal, and has nearly the same volume.", "The magnetic order is undecided, since the lowest states are too close to rank with confidence.", "Spin–orbit coupling's change in the states at the Fermi level is so large that it may come from a sharp peak in the density of states, and is then unreliable."]}, "run_times": {"relaxation_and_ground_state": ["Our DFT code, r²SCAN single point (20 atoms, 20 k-points, spin-polarised): 53 s on 4 vCPUs (AMD EPYC).", "Our DFT code, r²SCAN single point, 19 runs (spin-polarised): from 25 s (20 atoms, 80 k-points, light settings) to 6.3 min (40 atoms, 144 k-points) on 16 vCPUs, summing to 24 min.", "Our DFT code, r²SCAN relaxation, 2 runs (20 atoms, spin-polarised, 5 steps): 1.7 min (135 k-points) and 2.4 min (288 k-points) on 16 vCPUs (AMD EPYC).", "Our DFT code, r²SCAN single point with band energies (40 atoms, 144 k-points, bands at 176 k-points, spin-polarised): 15 min on 16 vCPUs (AMD EPYC).", "Our DFT code, r²SCAN single point with density of states (40 atoms, 24 k-points, 192-point k-mesh for the density of states, spin-polarised): 4.9 min on 16 vCPUs (AMD EPYC).", "Our DFT code, r²SCAN+SOC single point with density of states (40 atoms, 24 k-points, 192-point k-mesh for the density of states): 11 min on 16 vCPUs (AMD EPYC).", "Together these used 16 vCPU-hours."]}}